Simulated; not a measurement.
{"formula": "LaAlSn", "space_group": "I4_1md", "property": "orbital make-up of the electronic states", "method": {"name": "r²SCAN, with Löwdin's projections of the states", "program": "our DFT code", "known_error": "In our tests on 61 crystals, our DFT code and VASP agreed within 0.05 eV on a centre and 1 point on a share nine times in ten, but another choice of orbitals often changes a share by 10 to 60% of itself, and typically moves a centre by 0.1 eV, or by 0.3 for an early metal's d and 0.7 for a metal's p."}, "notes": ["Our DFT code projects the states on free atoms' orbitals, made orthogonal by Löwdin's method, and our own script averages over energy, so counts and shares are approximate.", "A shell's centre is the mean energy of the middle 80% of its filled states, over all its element's atoms, and its marks are the means around their 10% and 90% points. Its count includes its share of the bonds, so a formally empty shell has one too.", "Energies are from the Fermi level, and states are counted down to −12 eV, or −17 for La 5d, Al 3p, Sn 5s and Sn 5p. A shell may have gaps between its marks, so its centre is a mean and needn't be a level. Weight in a distant band can pull a mark far out, and the centre too.", "Densities of states are of both spins, and are converged to about 5%, except beside narrow peaks and in dips. Those at the Fermi level are averaged over about 0.1 eV, so beside a steep edge they take in its tail.", "The rest of the states lies in shells that aren't named, such as most elements' outer s, or in no orbital, as between the atoms. Most metals' empty p shells aren't projected on, so their neighbours' counts and shares take in part of that weight.", "The d shell of La is wide enough to take in part of the neighbours' states, so its weight in the filled states and at the Fermi level can be too high.", "The f shell of La is empty in the free atom, so its count is mixed in from other states, and its weight in the filled states and at the Fermi level depends much on the projection.", "These states are calculated without spin–orbit coupling, which would split Sn 5p."], "caution": "The crystal's structure or ground state is in some doubt; see the notes after the results.", "values": {"filled_shells": {"La 5d": {"electrons_per_atom": 2.2, "centre_eV": -2.02, "lower_mark_eV": -6.5, "upper_mark_eV": -0.5}, "La 4f": {"electrons_per_atom": 0.1, "centre_eV": -1.77, "lower_mark_eV": -5.0, "upper_mark_eV": -0.3}, "Al 3p": {"electrons_per_atom": 2.1, "centre_eV": -3.18, "lower_mark_eV": -8.3, "upper_mark_eV": -1.0}, "Sn 5s": {"electrons_per_atom": 1.2, "centre_eV": -8.58, "lower_mark_eV": -9.5, "upper_mark_eV": -5.3}, "Sn 5p": {"electrons_per_atom": 2.9, "centre_eV": -3.13, "lower_mark_eV": -5.9, "upper_mark_eV": -1.5}}, "states_at_the_fermi_level_per_eV_per_atom": 0.14, "mean_states_per_eV_per_atom_in_ranges_from_the_fermi_level": {"−1.5 to 0 eV": 0.46, "−0.3 to 0 eV": 0.22, "0 to 0.3 eV": 0.32, "0 to 1.5 eV": 0.84}, "shares_at_the_fermi_level_percent": {"La 5d": 50, "Al 3p": 17, "Sn 5p": 12, "La 4f": 10, "Sn 5s": 3, "the rest": 8}, "states_at_the_fermi_level_per_eV_per_atom_of_its_element": {"La 5d": 0.21, "La 4f": 0.043, "Al 3p": 0.074, "Sn 5s": 0.012, "Sn 5p": 0.05}}, "structure": {"cell": {"a": 4.543, "c": 15.708}, "sites": [["La", "4a", 0, 0, 0], ["Al", "4a", 0, 0, 0.4163], ["Sn", "4a", 0, 0, 0.5823]], "relaxed_in": "r²SCAN", "starting_structure": "a calculated one from the Alexandria database"}, "ground_state": {"method": "r²SCAN", "program": "our DFT code", "energy_above_hull_meV_per_atom": 0, "magnetic_order": "none"}, "notes_on_the_results": {"notes": ["Within 1.5 eV of the Fermi level the density of states, per eV and atom and averaged over about 0.1 eV, is highest (1.74) at the upper end of that range. Within 1.5 eV of the Fermi level it is lowest (0.11) at −0.05 eV.", "The remaining notes are on the crystal's structure and ground state.", "The ground state's bands, in r²SCAN, touch or overlap only slightly, and that functional can close a real gap."]}, "run_times": {"this_property": ["Our DFT code, r²SCAN single point with density of states (6 atoms, 8×8×8 k-mesh, 15×15×15 k-mesh for the density of states): 19 s on 16 vCPUs (AMD EPYC)."]}}